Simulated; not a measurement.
{"formula": "SrBe3O4", "space_group": "P-62c", "property": "refractive index and optical absorption", "method": {"name": "r²SCAN by independent particles, moved to HSE06's gap, without excitons, local fields, phonons or spin–orbit coupling", "program": "dft", "known_error": "In our tests on 54 crystals with direct gaps over 1.2 eV, it missed the refractive index measured below the gap by 3% on average, while Abbe numbers were about a quarter too high, and absorption near the edge was often only half the measured."}, "notes": ["The onsets rest on HSE06's gap, which is too narrow in such oxides, and leave out excitons, which lower a real edge and so take back some of that error: little of it in MgO, and more than all of it in cubic Li₂O.", "The remaining notes are on the crystal's structure and ground state.", "The gap in r²SCAN is typically 20 to 30% too narrow, by our tests."], "values": {"refractive_index_at_long_wavelengths": 1.69, "electronic_permittivity": 2.87, "refractive_index_at_589_nm": 1.71, "refractive_index_at_589_nm_by_polarisation": {"across c": 1.7, "along c": 1.72}, "birefringence_at_long_wavelengths": 0.02, "birefringence_at_589_nm": 0.02, "abbe_number": 62, "onset_of_direct_absorption_at_1_per_μm_eV": 6.16, "onset_above_band_gap_eV": 0.43, "onset_of_direct_absorption_at_10_per_μm_eV": 6.8, "direct_absorption_at_589_nm_per_μm": 0, "efficiency_of_an_ideal_solar_cell_0.5_μm_thick_by_direct_absorption_percent": 0.0}, "structure": {"cell": {"a": 4.587, "c": 8.917}, "sites": [["Sr", "2c", "1/3", "2/3", 0.25], ["Be", "2a", 0, 0, 0], ["Be", "4f", "1/3", "2/3", 0.5711], ["O", "2d", "2/3", "1/3", 0.25], ["O", "6g", 0.3344, 0, 0]], "relaxed_in": "r²SCAN", "starting_structure": "a measured one from the Crystallography Open Database"}, "ground_state": {"method": "r²SCAN", "program": "dft", "energy_above_hull_meV_per_atom": 0, "magnetic_order": "none"}, "notes_on_the_results": {"notes": ["Every transition is moved up by 1.07 eV, which makes the least direct gap 5.73 eV, as in HSE06. That is also its band gap.", "The transition across r²SCAN's least direct gap, at Γ, is weak: its Kane energy 2|p|²/m is 0.14 eV, as a mean over polarisations (0.22 across c and 0.00 along c). That is summed over the 2 transitions within about 0.03 eV of the lowest. The first transition at that point whose mean Kane energy is 1 eV or more lies 0.42 eV higher.", "Direct absorption that is under 1 per μm, but can still matter in a thick piece, begins at the least direct gap of 5.73 eV.", "Some polarisation reaches 1 per μm at 6.14 eV, and at 6.64 eV all of them do, a spread of 0.50 eV. By axis, it is first reached at 6.14 eV across c and 6.64 eV along c.", "Up to 13 eV, the mean ε₂, smoothed, has peaks of 1.5 at 7.7 eV and 3.6 at 10.6 eV."]}, "run_times": {"this_property": ["HSE06 single point with band energies (16 atoms, 48 k-points, bands at 4 k-points): 24 s on 16 vCPUs (AMD EPYC).", "r²SCAN single point with independent-particle optics, 2 runs (16 atoms, 144 k-points): 11 s (1 k-point for the optics, 37 empty bands) and 2.6 min (50 empty bands) on 4 vCPUs (AMD EPYC).", "Together these used 18 vCPU-minutes."]}}